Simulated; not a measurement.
{"formula": "Mn2N", "space_group": "Pbcn", "property": "dilute substitutional solute", "of": {"solute": "O", "on_the_site_of": "N"}, "method": {"name": "r²SCAN supercell, relaxed in a fixed cell and corrected for its strain", "program": "dft", "known_error": "In pure non-magnetic metals, plain r²SCAN missed 22 measured heats of solution by 0.13 eV on average and up to 0.5, 32 changes of volume by 0.6 Å³ and up to 3.8, with transition metals' the worst, and 18 bindings with a vacancy by 0.07 eV and up to 0.2, and all three heats at saturation were 0.3 to 0.7 eV too high; no compound was checked; no magnet was checked in this functional."}, "notes": ["One atom of O took the place of one of N in an antiferromagnetic supercell of 96 atoms that repeats every 10.9 Å, and the atoms were relaxed in the fixed cell.", "The remaining notes are on the crystal's structure and ground state.", "r²SCAN can give a metal moments that are too large, or that the real one lacks, and can choose the wrong order.", "r²SCAN's large moments on Mn made several metals' volumes over 5% too large in our tests."], "caution": "The crystal's structure or ground state is in some doubt; see the notes after the results.", "values": {"replaces": "N", "heat_of_solution_from_its_element_eV": -2.96, "chemical_potential_of_the_replaced_atom_for_that_heat_from_its_element_eV": -1.41, "heat_of_solution_at_saturation_eV": 0.81, "change_of_volume_Å3_per_solute_atom": 3.9}, "structure": {"cell": {"a": 4.641, "b": 5.756, "c": 4.984}, "sites": [["Mn", "8d", 0.2473, 0.1255, 0.0874], ["N", "4c", 0, 0.3705, 0.25]], "relaxed_in": "r²SCAN", "starting_structure": "a calculated one from the Materials Project"}, "ground_state": {"method": "r²SCAN", "program": "dft", "energy_above_hull_meV_per_atom": 38, "magnetic_order": "antiferromagnetic"}, "notes_on_the_results": {"notes": ["Its heat of solution on N is −2.96 eV, counted from O₂ molecules, so dissolving it gives off heat. By these energies the host lies above a mixture of other phases, and so can't grow in equilibrium. The conditions that those would set stand in for its growth, with a chemical potential, counted from the element at 0 K, of −1.41 eV for N. At saturation the heat on N is 0.81 eV, with chemical potentials, counted from the elements at 0 K, of −3.77 eV for O and −1.41 eV for N, in equilibrium with solid Mn₃N₂ from the Materials Project, solid Mn₄N from the Materials Project and solid MnO from the Materials Project. The higher the heat at saturation, the less dissolves there. The other elements' sites weren't calculated, and may be cheaper. The host lies 38 meV per atom above its competing phases of other formulas, and is taken as level with them for the chemical potentials, which is a convention: setting them by the host and some of those phases could move a heat by many times that much.", "Relaxing moves the nearest atoms: 6 Mn by 0.06 Å outwards on average. The O ends 0.05 Å off the site, and as nearest neighbours has 6 Mn at 1.98 to 2.16 Å. By the cell's stress and the host's bulk modulus, each atom of O would swell the crystal by 3.9 Å³, or 35% of a mean atom's volume. The O itself has next to no moment. The cell has a net moment of 0.19 μB.", "No site between the atoms was calculated. The cell was relaxed again after the O had been pushed 0.3 Å off its place, so that no symmetry could hold it. That gained no more than 0.02 eV. A lower form may still have been missed. Zero-point motion and the entropy of vibrations are left out.", "The remaining notes are on the crystal's structure and ground state.", "Another structure of this formula, one built by analogy in space group P4_2/mnm, lies 33 meV per atom below the crystal.", "A non-collinear magnetic order, of which none was calculated, is likely to be lower.", "In its magnetic order, a distortion strains the crystal by up to 0.2% and shifts atoms by up to 0.04 Å, which is averaged out in the structure that is given."]}, "run_times": {"this_property": ["Choice of a supercell: 2 s on 16 vCPUs (Intel Xeon).", "r²SCAN single point (24 atoms, 600 k-points, spin-polarised): 42 s on 16 vCPUs (AMD EPYC).", "r²SCAN single point, 2 runs (24 atoms, 600 k-points, spin-polarised): 4 s each on one H100 GPU.", "r²SCAN single point (96 atoms, 150 k-points, spin-polarised): 8.1 min on 32 vCPUs (AMD EPYC).", "r²SCAN relaxation in a fixed cell (96 atoms, 16 k-points, spin-polarised, 6 steps): 10 s on one H100 GPU.", "r²SCAN relaxation in a fixed cell, 2 runs (96 atoms, 16 k-points, spin-polarised): 3.0 min (4 steps) and 4.6 min (6 steps) on 16 vCPUs (AMD EPYC).", "Together these used 6.5 vCPU-hours and 19 s of an H100.", "Its runs, timed or not, include those on the perfect crystal, but not any shared ones behind its elements' energies and its competing phases."]}}